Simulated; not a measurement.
{"formula": "Y3Sc2Al3O12", "space_group": "Ia-3d", "property": "effective masses", "method": {"name": "r²SCAN without spin–orbit coupling or phonons, as the bare bands' conductivity masses, averaged over each edge's carriers at 300 K", "program": "The DFT code and BoltzTraP2 26.3.1", "known_error": "We have no test on bands as narrow as its holes', whose masses depend strongly on the functional, and whose real carriers often hop as small polarons, while in our tests the electrons' masses of 12 semiconductors were 8% off HSE06's."}, "notes": ["The distance to the next band is the least at one k-point, among the states within 0.1 eV of the edge.", "A density-of-states mass gives the effective density of states at 300 K, and can lie under the conductivity mass where a band isn't parabolic.", "The remaining notes are on the crystal's structure and ground state.", "The gap in r²SCAN is typically 20 to 30% too narrow, by our tests."], "structure": {"cell": {"a": 12.333}, "sites": [["Y", "24c", 0.125, 0, 0.25], ["Sc", "16a", 0, 0, 0], ["Al", "24d", 0.375, 0, 0.25], ["O", "96h", 0.0315, 0.0568, 0.6568]], "relaxed_in": "r²SCAN", "starting_structure": "a calculated one from the Materials Project"}, "values": {"electron_mass_mₑ": 1.0, "electron_density_of_states_mass_mₑ": 0.97, "effective_density_of_conduction_states_at_300_K_per_cm3": 2.4e+19, "conduction_bottom_at": "Γ", "distance_to_the_next_conduction_band_eV": 0.16, "hole_mass_mₑ": 3.6, "hole_density_of_states_mass_mₑ": 2.9, "effective_density_of_valence_states_at_300_K_per_cm3": 1.2e+20, "valence_top_at": "Γ", "distance_to_the_next_valence_band_eV": 0.0}, "ground_state": {"method": "r²SCAN", "program": "dft", "energy_above_hull_meV_per_atom": 0, "magnetic_order": "none"}, "run_times": {"this_property": ["r²SCAN single point with band energies, 7 runs (80 atoms, 3×3×3 k-mesh): from 26 s (bands at 8 k-points) to 3.9 min (bands at 160 k-points) on 16 vCPUs, summing to 14 min.", "BoltzTraP2, band interpolation and Boltzmann transport (80 atoms, 24 bands, 79 irreducible k-points): 5 s on 4 vCPUs (Intel Xeon).", "Together these used 3.9 vCPU-hours."]}}